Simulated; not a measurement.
{"formula": "Ca2CdO2Cl2", "space_group": "C2/m", "property": "band gap under pressure", "method": {"name": "r²SCAN, from cells of slightly less and more volume with the shape and atoms relaxed, at 0 K", "program": "dft", "known_error": "In our tests of r²SCAN on nine mostly stiff crystals without moments, the gap's dE/d ln V was on average 1.0 eV from the measured one and its dE/dP 7 meV per GPa, though a soft crystal's error per GPa can be many times that."}, "notes": ["The remaining notes are on the crystal's structure and ground state.", "The gap in r²SCAN is typically 20 to 30% too narrow, by our tests."], "structure": {"cell": {"a": 12.754, "b": 3.772, "c": 6.72, "beta": 120.3}, "sites": [["Ca", "4i", 0.227, 0, 0.7718], ["Cd", "2a", 0, 0, 0], ["O", "4i", 0.1703, 0, 0.0397], ["Cl", "4i", 0.3983, 0, 0.6042]], "relaxed_in": "r²SCAN", "starting_structure": "a calculated one, made by putting other elements into a structure from the Materials Project or the Crystallography Open Database and relaxing it with the learned potential PET-OMat"}, "values": {"gap_slope_with_pressure_meV_per_GPa": 59.9, "gap_slope_with_log_volume_eV": -3.21, "least_direct_gap_slope_with_log_volume_eV": -3.49, "hydrostatic_bulk_modulus_GPa": 53.5}, "ground_state": {"method": "r²SCAN", "program": "dft", "energy_above_hull_meV_per_atom": 24, "band_gap_eV": 3.96, "magnetic_order": "none"}, "notes_on_the_results": {"notes": ["With 2% less and more volume (steps of 0.02 in ln V), and the shape and atoms relaxed, the pressure changes by +1.12 and −1.02 GPa, which is a bulk modulus of 53.5 GPa. Each 1% of volume changes a by 0.30%, b by 0.33% and c by 0.22%, and the angles too.", "The r²SCAN gap changes by +63 meV when squeezed and by −65 meV when stretched, so dE/d ln V is −3.21 eV and dE/dP is 59.9 meV per GPa.", "The least direct gap changes by +69 meV when squeezed and by −70 meV when stretched, so its dE/d ln V is −3.49 eV and its dE/dP is 65.3 meV per GPa."]}, "run_times": {"this_property": ["r²SCAN relaxation in a fixed cell, 7 runs (7 atoms, 288 k-points): from 6 s (4 steps) to 22 s (3 steps) on 16 vCPUs, summing to 87 s.", "r²SCAN single point with band energies, 3 runs (7 atoms): from 13 s (72 k-points, bands at 75 k-points) to 14 s (60 k-points, bands at 74 k-points) on 4 vCPUs (Intel Xeon), summing to 40 s.", "Together these used 26 vCPU-minutes."]}}